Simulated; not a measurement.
{"property": "adsorption energy", "adsorbate": "AlMeCl2", "adsorbate_name": "dichloro(methyl)aluminium", "adsorbate_formula": "CH3AlCl2", "surface": "bare cubic TaN(100), distorted", "series": ["Adsorption of the methylaluminium chlorides on bare cubic TaN(100), distorted, changing the number of Cl", "Adsorption of compounds of Al on bare cubic TaN(100), distorted, changing the ligands"], "definition": "The energy of the slab with one adsorbate, less those of the relaxed clean slab and the free adsorbate, so that a negative one means binding. It has no zero-point, thermal or spin–orbit term.", "method": "Plane-wave PAW DFT, with a dipole correction and Gaussian smearing of 0.2 eV, extrapolated to none. r²SCAN+rVV10 relaxed the slabs at a cutoff of 570 eV with a Γ-centred 3×3 mesh. rev-vdW-DF2 and vdW-DF2 each relaxed the lowest structure and its references again, with no search of its own (so a looser form may be lower in it) and with the slab scaled to its own lattice, at 510 eV (570 for vdW-DF2). The free adsorbate is in a box, at Γ with 0.01 eV of smearing. The DFT code's cutoffs are the middle of a smooth edge, and its single points have its search for lower electronic states. The slab's runs have no spin.", "slab": "The slab was cut from the bulk crystal, with 3 atomic layers. The lowest is held at the bulk's places. The best arrangements from annealing with the learned potential PET-MAD-S were at most 0.01 eV lower in DFT. Its cell has 48 Ta and 48 N, and one adsorbate on one side, which is 0.65 per nm².", "search": "The learned potential PET-MAD with D3 and another learned potential proposed poses from 240 starts and 48 further moves. DFT took a few steps in 10 trials, and went on to relax 4. The search was for the whole molecule, and didn't look for its reactions, whose products may lie much lower. Starts were put in contact, so a barrier may lie between the gas and a structure here.", "known_errors": "Against 5 measured energies of small molecules on RuO₂, IrO₂ and TiN, r²SCAN+rVV10 failed our check. It missed them by 0.47 eV on average (41% of their mean), mostly binding too strongly. The other methods' errors in the energies were 31% in rev-vdW-DF2, 17% in vdW-DF2 and 36% in RPBE. None of those adsorbates had Al or Cl. Against the RPA on its own structures, on Cu, Ru, Mo and TiN, r²SCAN+rVV10 bound molecules more strongly by 0.42 eV on average (44%, in 38 cases), and atoms and radicals by 0.45 eV (12%, in 17). rev-vdW-DF2 did so by 21% and 13%. In 70 random cases, two searches that were at least as thorough as this one differed by over 0.05 eV in five (by up to 1.2 eV, or about 50%), and in a sixth only one of them found a minimum with the molecule whole. So a lower structure is missed in a few per cent or more. In 25 cases, 1.3 to 2 times the area moved the energy by 0.02 eV on average (1%), and 0.19 at most. On ten metallic faces two more held layers moved CO's and O's energies by 0.06 eV on average (2%), and by 0.13 at most. ", "notes": ["Real cubic TaN has vacancies. This perfect, thin slab distorts, which lifts one top N in four and lowers the energy by about 0.17 eV for each top Ta. That pattern is this cell's, not a measured one, and an adsorbate can change it.", "The energies count from a single molecule, but its vapour can be largely dimers or larger clusters, from which it would bind less strongly.", "The energies here count from a higher, metastable form."], "adsorption_energy_eV": {"r²SCAN+rVV10": -3.2, "rev-vdW-DF2": -2.78, "vdW-DF2": -2.46}, "agreement": "The 3 functionals agree on the sign. They span 0.74 eV, or 23% of r²SCAN+rVV10's value.", "log10_of_the_desorption_rate_per_s": {"about": "Only an estimate, which takes the binding energy for the barrier. Its prefactor of 1e16 per second is assumed, and could be off by two or three powers of ten. Each 0.1 eV of error in the energy is about another, and r²SCAN+rVV10 mostly binds too strongly, so the true rate is probably higher, and may lie outside the range. A reaction may come first.", "150 °C": {"r²SCAN+rVV10": -22, "range_over_the_functionals": [-22, -13]}, "300 °C": {"r²SCAN+rVV10": -12, "range_over_the_functionals": [-12, -6]}}, "in_r²SCAN+rVV10": {"geometry": {"about": "A bond here is a distance within 0.4 Å of the sum of two covalent radii, or 0.3 Å with H.", "binding": "2 of its Cl are each bonded to 1 Ta of the surface; its Al is bonded to 1 N of the surface.", "bonds_to_the_surface": {"adsorbate Cl (which had bonds to 1 Al) to surface Ta (which had 5 N among its neighbours)": {"ang": [2.63, 2.64], "bond_index_ICOBI": [0.36, 0.35]}, "adsorbate Al (which had bonds to 1 C and 2 Cl) to surface N (which had bonds to 5 Ta)": {"ang": [1.85], "bond_index_ICOBI": [0.68]}}, "height_of_its_lowest_Cl_over_the_outermost_N_ang": 1.93, "its_most_changed_bonds_free_and_adsorbed_ang": {"Al–Cl": [[2.087, 2.237], [2.087, 2.234]], "Al–C": [[1.923, 1.932]], "C–H": [[1.09, 1.094], [1.092, 1.094], [1.093, 1.093]]}, "angles_free_and_adsorbed_deg": {"at its bonded Al": [[116.7, 121.2, 122.1], [103.6, 114.6, 115.4]]}, "largest_move_in_the_slab_but_for_H_ang": {"N": 0.33}, "shortest_distance_to_its_periodic_images_ang": 8.9}, "parts_of_the_energy_eV": {"straining_the_slab": 0.45, "straining_the_adsorbate": 0.88, "joining_the_two_in_those_shapes": -4.53}, "rVV10's_term_within_the_whole_eV": -0.46, "bader_charges_e": {"net_on_the_adsorbate's_atoms": 0.06, "at_its_closest_bonds_before_and_after": {"adsorbate Cl (which had bonds to 1 Al)": [-0.83, -0.8], "surface Ta (which had 5 N among its neighbours)": [1.81, 1.76], "adsorbate Al (which had bonds to 1 C and 2 Cl)": [2.39, 2.43], "surface N (which had bonds to 5 Ta)": [-1.67, -1.91]}}, "dipole_of_the_free_adsorbate_debye": 2.0, "work_function_clean_and_covered_eV": [3.35, 3.48], "d_band_centre_of_the_clean_site_from_the_fermi_level_eV": {"Ta": 0.54}, "other_relaxed_structures": [{"binding": "Its Al is bonded to 1 Ta of the surface; 2 of its Cl are each bonded to 1 Ta of the surface.", "closest_bonds": ["adsorbate Al (which had bonds to 1 C and 2 Cl) to surface Ta (which had 5 N among its neighbours), 2.72 Å", "adsorbate Cl (which had bonds to 1 Al) to surface Ta (which had 5 N among its neighbours), 2.56 Å"], "energy_from_the_same_zero_eV": -2.9}], "structure": {"about": "In Å, from the slab's nearest atom, with z along the outward normal.", "cell_ang": [[12.409, 0.0, 0.0], [0.0, 12.409, 0.0], [0.0, 0.0, 26.0]], "adsorbate": ["Al 0.00 0.45 1.80", "C -0.05 -0.78 3.29", "H -0.04 -0.26 4.25", "H 0.81 -1.45 3.28", "H -0.95 -1.40 3.27", "Cl -1.74 1.85 1.70", "Cl 1.77 1.80 1.72"], "nearest_atoms_of_the_slab": ["N 0.00 0.00 0.00", "Ta -1.43 1.62 -0.90", "Ta 1.44 1.59 -0.89", "N -3.08 3.25 -0.90", "N 3.11 3.25 -0.90", "N 0.04 3.29 -0.73", "N 3.11 0.13 -0.88", "N -3.15 0.13 -0.86", "Ta 1.42 -1.31 -0.98", "Ta -1.44 -1.32 -0.99"]}}, "as_the_other_functionals_relaxed_it": {"rev-vdW-DF2": {"lattice_longer_by_percent": 0.4, "bond_from_its_Cl_to_Ta_ang": 2.62}, "vdW-DF2": {"lattice_longer_by_percent": 2.9, "binding": "Its Al is bonded to 1 N of the surface; 2 of its Cl are each bonded to 1 Ta of the surface.", "bond_from_its_Al_to_N_ang": 1.88, "note": "Relaxed again without the adsorbate, its slab ended 0.05 eV below its first form in this functional, and its energies count from that lower one."}}, "orbital_levels_from_the_vacuum_eV": {"about": "An empty level within 1.2 eV of the vacuum is left out.", "r²SCAN+rVV10": {"free_adsorbate": {"highest_filled": -7.84, "lowest_empty": -1.33}}}, "runs_below": "They are those on the slab with its adsorbate, and any that ran out of memory. The references' had like inputs, and are left out with their warnings. The first steps were stopped after six on purpose, which the DFT code can call a failure.", "run_times": ["run in the DFT code that needed more memory, 15 runs: 126 to 432 s each on 8 vCPUs (AMD EPYC, Intel Xeon).", "relaxations with a learned potential, and not DFT (103 atoms): 28 s on one shared H100.", "search for poses with the learned potential PET-MAD-S 1.6.0 and D3 (103 atoms): 1,459 s on 16 vCPUs (AMD EPYC).", "r²SCAN+rVV10 first steps from several poses in the DFT code, 3 runs (103 atoms): 1,939 to 3,339 s each on 16 vCPUs (Intel Xeon).", "r²SCAN+rVV10 relaxation, 4 runs (103 atoms): 949 to 3,165 s each on 16 vCPUs (Intel Xeon).", "r²SCAN+rVV10 single point, 4 runs (103 atoms): 408 to 917 s each on 16 vCPUs (AMD EPYC, Intel Xeon).", "rev-vdW-DF2 relaxation (103 atoms): 898 s on 16 vCPUs (Intel Xeon).", "rev-vdW-DF2 single point (103 atoms): 115 s on 16 vCPUs (AMD EPYC).", "vdW-DF2 relaxation (103 atoms): 3,583 s on 16 vCPUs (Intel Xeon).", "vdW-DF2 single point (103 atoms): 299 s on 16 vCPUs (Intel Xeon)."]}